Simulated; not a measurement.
{"formula": "RhCu8", "space_group": "I4/mmm", "property": "Bader charges", "method": {"name": "r²SCAN, with Bader's analysis of the density", "program": "our DFT code", "known_error": "In our tests on over 100 crystals, our DFT code's and VASP's mean charges of an element differed by 0.01 e in the median, and by about 0.3 e at most, in perchlorates, where our DFT code's match a calculation with all the electrons."}, "notes": ["A Bader charge is not an oxidation state: in a salt it's usually smaller, and in an alloy it also counts how the atoms share the space.", "Our own script averages the atoms' charges, and gives any maximum of the density on a bond between two like atoms of a non-metal or metalloid to those atoms.", "Electrons between the atoms, as in an electride, count as an atom's unless the density has a maximum there."], "structure": {"cell": {"a": 7.619, "c": 3.643}, "sites": [["Rh", "2a", 0, 0, 0], ["Cu", "8h", 0.3306, 0.3306, 0], ["Cu", "8i", 0.336, 0, 0]], "relaxed_in": "r²SCAN", "starting_structure": "a calculated one from the Alexandria database"}, "values": {"mean_charges_e": {"Rh": -0.42, "Cu": 0.05}, "mean_basin_volumes_Å3": {"Rh": 15.5, "Cu": 11.3}}, "ground_state": {"method": "r²SCAN", "program": "our DFT code", "energy_above_hull_meV_per_atom": 7, "magnetic_order": "none"}, "run_times": {"this_property": ["Our DFT code, r²SCAN single point with Bader charges (9 atoms, 1,029 k-points): 25 s on 4 vCPUs (AMD EPYC)."]}}